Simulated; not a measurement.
{"formula": "RbZn4P3", "space_group": "P4/mmm", "property": "Seebeck coefficient against doping and temperature", "of": {"carriers": "holes"}, "method": {"name": "Boltzmann equation at a constant relaxation time, on r²SCAN's bands with spin–orbit coupling", "program": "The DFT code and BoltzTraP2 26.3.1", "known_error": "In our tests on 18 doped crystals with gaps under 1 eV in r²SCAN, it missed 76 measured coefficients by 24 μV/K in the median, and nine in ten by under 100. Our checks add no k-points between the lines that a note describes, so a value can occasionally be off by several times what they show, above all where many bands cross near an edge, as in a supercell."}, "notes": ["The undoped values hang on the gap, and the coefficient above all on the assumption that electrons and holes have the same relaxation time. At 300 K they hold only for a perfect crystal, since a real one's defects can outnumber so few carriers.", "Each mass is that of one parabolic band with as many holes and the same conductivity or Seebeck coefficient. Those are of the holes alone, and count the undoped crystal's own among them.", "While one sign of carrier conducts, the coefficient depends on how the relaxation time changes with energy, and not on its length. The second set of values has scattering in proportion to the density of states, which in doped crystals missed measurements by more, nearly always falling short, and sometimes had the wrong sign.", "The highest power factor is sought among the dopings of 10¹⁷ to 10²¹ per cm³ that give the coefficient the carriers' own sign, and leave the Fermi level within 0.5 eV of the gap.", "Doping only moves the Fermi level in the static crystal's bands, which is crude at 10²¹ per cm³. Phonon drag and polarons are left out, and whether the crystal can be so doped or so heated isn't calculated."], "caution": "Some of these results are doubtful; see the notes after them.", "values": {"net_doping_per_cm3": [1e+18, 1e+19, 1e+20, 1e+21], "seebeck_coefficient_microvolt_per_K": {"300 K": [598, 400, 210, 59], "600 K": [30, 451, 285, 105], "900 K": [-108, 89, 313, 138]}, "seebeck_coefficient_with_scattering_by_density_of_states_microvolt_per_K": {"300 K": [532, 338, 167, 54], "600 K": [-423, 220, 255, 96], "900 K": [-309, -300, 186, 124]}, "seebeck_coefficient_by_axis_microvolt_per_K": {"a": {"300 K": [598, 400, 209, 57], "600 K": [20, 448, 282, 102], "900 K": [-117, 78, 310, 136]}, "c": {"300 K": [604, 410, 252, 108], "600 K": [670, 561, 367, 151], "900 K": [560, 545, 389, 175]}}, "conductivity_over_relaxation_time_1e18_per_ohm_m_s": {"300 K": [0.038, 0.38, 3.7, 31], "600 K": [0.11, 0.35, 3.3, 31], "900 K": [0.89, 0.8, 3.3, 30]}, "conductivity_over_relaxation_time_by_axis_1e18_per_ohm_m_s": {"a": {"300 K": [0.056, 0.56, 5.4, 44], "600 K": [0.16, 0.51, 4.9, 44], "900 K": [1.3, 1.2, 4.7, 43]}, "c": {"300 K": [0.0022, 0.022, 0.19, 4.5], "600 K": [0.005, 0.031, 0.32, 5.1], "900 K": [0.033, 0.058, 0.43, 5.5]}}, "undoped_seebeck_coefficient_microvolt_per_K": {"300 K": -390, "600 K": -199, "900 K": -127}, "undoped_seebeck_coefficient_with_scattering_by_density_of_states_microvolt_per_K": {"300 K": -800, "600 K": -438, "900 K": -307}, "undoped_seebeck_coefficient_by_axis_microvolt_per_K": {"a": {"300 K": -397, "600 K": -206, "900 K": -135}, "c": {"300 K": 593, "600 K": 630, "900 K": 559}}, "undoped_conductivity_over_relaxation_time_1e18_per_ohm_m_s": {"300 K": 0.00053, "600 K": 0.13, "900 K": 0.92}, "undoped_conductivity_over_relaxation_time_by_axis_1e18_per_ohm_m_s": {"a": {"300 K": 0.0008, "600 K": 0.19, "900 K": 1.4}, "c": {"300 K": 1.1e-05, "600 K": 0.0032, "900 K": 0.031}}, "undoped_carriers_of_each_sign_per_cm3": {"300 K": 3600000000000000.0, "600 K": 9.2e+17, "900 K": 7e+18}, "fermi_level_below_the_valence_band_top_eV": {"300 K": [-0.11, -0.05, 0.02, 0.16], "600 K": [-0.26, -0.16, -0.04, 0.15], "900 K": [-0.31, -0.27, -0.1, 0.13]}, "conductivity_mass_in_electron_masses": {"300 K": [0.74, 0.74, 0.77, 0.91], "600 K": [0.83, 0.83, 0.84, 0.91], "900 K": [0.88, 0.88, 0.88, 0.93]}, "seebeck_mass_in_electron_masses": {"300 K": [2.2, 2.3, 2.3, 2.0], "600 K": [2.1, 2.1, 2.1, 1.9], "900 K": [2.0, 2.0, 2.0, 1.8]}, "highest_power_factor_over_relaxation_time_1e10_W_per_m_K2_s": {"300 K": 17, "600 K": 38, "900 K": 59}, "doping_at_that_power_factor_per_cm3": {"300 K": 2e+20, "600 K": 5e+20, "900 K": 7e+20}, "seebeck_coefficient_at_that_power_factor_microvolt_per_K": {"300 K": 157, "600 K": 158, "900 K": 162}, "gap_of_these_bands_eV": 0.46}, "structure": {"cell": {"a": 4.033, "c": 10.14}, "sites": [["Rb", "1a", 0, 0, 0], ["Zn", "4i", 0, 0.5, 0.3444], ["P", "1b", 0, 0, 0.5], ["P", "2h", 0.5, 0.5, 0.2175]], "relaxed_in": "r²SCAN", "starting_structure": "a measured one from the Crystallography Open Database"}, "ground_state": {"method": "r²SCAN", "program": "dft", "energy_above_hull_meV_per_atom": 0, "magnetic_order": "none"}, "notes_on_the_results": {"notes": ["The undoped crystal's own electrons and holes change the coefficient by 10 μV/K or more up to 10¹⁹ per cm³ at 600 K and up to 10²⁰ at 900 K, and the second set's often at heavier doping and lower temperature too. Those values, of which some even have their sign reversed, hang on the gap, and on giving electrons and holes the same relaxation time. r²SCAN usually makes a gap too narrow. HSE06 gives these bands a gap of 0.96 eV.", "The bands have a gap of 0.46 eV, against a gap of 0.48 eV without spin–orbit coupling.", "Within 0.3 eV of their top, the valence bands have maxima at Γ (one valley), at Γ (one valley, 0.02 eV lower) and at Γ (one valley, 0.10 eV lower).", "The sums count the calculated bands' states within 1.2 eV of the band edges, with BoltzTraP2's limit on the Fermi function's argument (fd._FD_XMAX) set to 60. For the second set, our script finds the mean squared velocity at each energy in bins of 0.005 meV, on up to eight randomly shifted k-meshes.", "BoltzTraP2 interpolated the bands from 786 k-points that symmetry leaves distinct, and misses further points near the edges by about 1 meV. The crystal's lattice planes lie up to 10.1 Å apart, so each k-point near a band edge was put on a line of 16 across the zone, at right angles to those planes. As a check, the sums were repeated with lines of half as many, and with a Fourier series that is smoother from one line to the next, each time with other random shifts. That changes the given tables of Seebeck coefficients and conductivities by 2% or less, with a coefficient's size taken as at least 86 μV/K and at most 500.", "The values without an axis are for grains of all orientations side by side. It can conduct under 5% as well along c as it does at best, so the coefficient there is of little use, and a few carriers of the other sign can set it.", "The remaining notes are on the crystal's structure and ground state.", "Learned potentials relaxed some other structures of this formula and put them higher, and DFT didn't calculate them, so one may still be lower.", "In r²SCAN, a gap as narrow as this crystal's is often half the real one, or less."]}, "run_times": {"this_property": ["r²SCAN+SOC single point with band energies, 4 runs (8 atoms, 100 k-points): from 7 s (bands at 40 k-points) to 16 s (bands at 117 k-points) on 16 vCPUs (AMD EPYC), summing to 44 s.", "r²SCAN+SOC single point with band energies, 3 runs (8 atoms, 100 k-points): from 2.0 min to 2.5 min (both of those: bands at 182 k-points) on 4 vCPUs (Intel Xeon), summing to 6.5 min.", "BoltzTraP2, band interpolation and Boltzmann transport, 3 runs (8 atoms, 5 bands): from 18 s to 32 s (both of those: 786 irreducible k-points) on 4 vCPUs (AMD EPYC), summing to 73 s.", "BoltzTraP2, band interpolation and search for valleys (8 atoms, 5 bands, 247 irreducible k-points): 8 s on 4 vCPUs (Intel Xeon).", "Together these used 43 vCPU-minutes."]}}